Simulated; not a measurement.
{"formula": "BaPbCd2F8", "space_group": "I-4m2", "property": "band gap", "method": {"name": "HSE06, without phonons or spin–orbit coupling, but for the values that name the coupling", "program": "dft"}, "notes": ["HSE06's band edges were sought on its k-mesh, at points where the ground state's bands lie at or near their edges, and where its own levels pointed to a narrower gap. So a place that symmetry doesn't fix is usually taken from those bands, and is only rough.", "The change that spin–orbit coupling makes to the gap is from HSE06 made self-consistent with it.", "In our tests on five halides of Tl or Pb, HSE06's gap with the coupling was 0.4 to 1.0 eV narrower than the measured one.", "Coordinates of k are in the reciprocal axes of the conventional cell."], "structure": {"cell": {"a": 5.772, "c": 11.221}, "sites": [["Ba", "2a", 0, 0, 0], ["Pb", "2c", 0, 0.5, 0.25], ["Cd", "2b", 0, 0, 0.5], ["Cd", "2d", 0, 0.5, 0.75], ["F", "16j", 0.2228, 0.2437, 0.6278]], "relaxed_in": "r²SCAN", "starting_structure": "a calculated one from the Alexandria database"}, "values": {"band_gap_eV": 5.32, "gap_type": "indirect", "valence_top_at": "zone-boundary point k = (0.5, 0.5, 0.5)", "conduction_bottom_at": "Γ", "least_direct_gap_eV": 5.95, "least_direct_gap_at": "near k = (0.39, 0.05, 0.03)", "band_gap_with_spin_orbit_eV": 5.24, "least_direct_gap_with_spin_orbit_eV": 5.83}, "ground_state": {"method": "r²SCAN", "program": "dft", "energy_above_hull_meV_per_atom": 45, "band_gap_eV": 4.28, "band_gap_with_spin_orbit_eV": 4.27, "magnetic_order": "none"}, "notes_on_the_results": {"on_the_method": {"known_error": "In our tests on ten ionic halides to which it gave 4 to 6 eV, HSE06 was 1.1 to 2.6 eV narrower than the measured band gap."}}, "run_times": {"this_property": ["HSE06 single point with band energies, 2 runs (12 atoms): 8 s (16 k-points, bands at 2 k-points) and 12 s (32 k-points, bands at 4 k-points) on 16 vCPUs (AMD EPYC).", "HSE06+SOC single point with band energies (12 atoms, 16 k-points, bands at 2 k-points): 2.0 min on 16 vCPUs (Intel Xeon).", "Together these used 37 vCPU-minutes."]}}